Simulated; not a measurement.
{"formula": "K5AuO2I2", "space_group": "Pbam", "property": "Mössbauer parameters", "of": {"nucleus": "197Au"}, "method": {"name": "r²SCAN+rVV10", "program": "dft", "known_error": "Those of linear gold(I) were 11 to 38% too small, and those of square-planar gold(III) up to 1.9 mm/s off, most of all where the measured one is near zero."}, "notes": ["Spin–orbit coupling is left out, which can move the gradients at and beside Au and I. In our tests it moved some heavy elements' by next to nothing, and Bi's in Bi₂Se₃ by over half.", "The line was fitted to shifts from −1.47 to +2.45 mm/s, so one outside that range may be further off.", "The remaining notes are on the crystal's structure and ground state.", "In our tests on compounds of Rh, Ir, Pd, Pt or Au with oxygen or a halogen, the gap in r²SCAN+rVV10 was typically 30 to 50% narrower than HSE06's, which may itself be too wide."], "structure": {"cell": {"a": 7.131, "b": 13.928, "c": 5.459}, "sites": [["K", "2a", 0, 0, 0], ["K", "4g", 0.0966, 0.2608, 0], ["K", "4h", 0.1684, 0.6008, 0.5], ["Au", "2c", 0, 0.5, 0], ["O", "4g", 0.1837, 0.6108, 0], ["I", "4h", 0.1537, 0.8551, 0.5]], "relaxed_in": "r²SCAN+rVV10", "starting_structure": "a measured one from the Crystallography Open Database"}, "values": {"sites": {"Au": {"isomer_shift_mm_per_s": null, "quadrupole_splitting_mm_per_s": -5.85, "Vzz_1e21_V_per_m2": -55.0, "asymmetry": 0.12, "Vzz_axis": "towards a neighbouring O"}}}, "ground_state": {"method": "r²SCAN+rVV10", "program": "dft", "energy_above_hull_meV_per_atom": 0, "magnetic_order": "none"}, "notes_on_the_results": {"notes": ["The parameters are for atoms at rest. Velocities are for the γ ray of 77.3 keV. The splitting has the sign of eQVzz, for the ground level's tabulated quadrupole moment Q of +547 mb (Stone, IAEA, INDC(NDS)-0833, 2021).", "At Au the isomer shift comes out as +4.60 mm/s.", "By Löwdin's projections in the DFT code, Au's d orbitals hold 9.53 electrons, and dxy + dx²−y² − (dxz + dyz)/2 − dz² is +0.44, with z along the axis of Vzz. These counts move charge from anions to cations, so they compare only between sites with like neighbours, and to about 0.03 electron. A positive imbalance makes Vzz more positive, but uneven p orbitals, which aren't counted, often outweigh it.", "The isomer shift is against a source in Pt, from the density at the nucleus by a straight line that is fitted to the measured shifts of 12 sites. It misses those by nearly a fifth of their range, so the shift isn't given as a value."]}, "run_times": {"this_property": ["r²SCAN+rVV10 single point with electric field gradients (20 atoms, 80 k-points): 39 s on 4 vCPUs (Intel Xeon).", "r²SCAN+rVV10 single point (20 atoms, 80 k-points): 22 s on 16 vCPUs (AMD EPYC).", "Together these used 8.5 vCPU-minutes."]}}